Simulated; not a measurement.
{"formula": "SrCoRuSi2", "space_group": "I-4m2", "property": "relaxed structure and formation energy", "method": {"name": "r²SCAN", "program": "dft", "known_error": "On alloys and other crystals with few anions or none in our tests, it missed measured formation enthalpies by 0.05 eV per atom and volumes by 1.5% on average. Its competing phases and elements may have used any of our builds. Put on one zero, their energies agreed within 0.13 meV per atom in nine of ten, but about one magnetic run in fifty ended in another state."}, "notes": ["A learned potential took the relaxation's first steps, and DFT finished it. No distortion of lower symmetry was looked for, except any that an order of spins or orbitals brings, so the crystal may be unstable against one.", "The hull is built from a list of measured and predicted phases of these elements, in the same method. Most of those were relaxed by a learned potential and then loosely by DFT, which in a few left the potential's cell as it was.", "In our tests the cohesive energies of 22 transition metals missed by 0.4 eV per atom on average, and a compound carries its elements' errors in proportion.", "The states at the Fermi level are averaged over about 0.1 eV.", "Our list of phases has no other structure of this formula, so none was compared.", "r²SCAN puts the magnetic metals Cr, Fe and Co too low in energy beside many of their compounds, so one that has been made can seem unstable, most of all where that element is among its competing phases. In our tests, the formation energies of CoSb, Co₂P, Zr₂Co, HfCo₂, FeGe, FeSi and Cr₃Si lay about 0.1 to 0.2 eV per atom above measured ones, but those of Pt's alloys with Cr or Fe (CrPt₃, FePt, FePt₃ and Fe₃Pt) lay about as far below."], "structure": {"cell": {"a": 4.078, "c": 10.5}, "sites": [["Sr", "2a", 0, 0, 0], ["Co", "2c", 0, 0.5, 0.25], ["Ru", "2d", 0, 0.5, 0.75], ["Si", "4e", 0, 0, 0.3536]], "relaxed_in": "r²SCAN", "before_relaxation": {"source": "a calculated one from the Alexandria database", "space_group": "I-4m2", "cell": {"a": 4.101, "c": 10.446}, "sites": [["Sr", "2a", 0, 0, 0], ["Co", "2c", 0, 0.5, 0.25], ["Ru", "2d", 0, 0.5, 0.75], ["Si", "4e", 0, 0, 0.3575]]}}, "values": {"formation_energy_eV_per_atom": -0.589, "energy_above_hull_meV_per_atom": 19, "cohesive_energy_eV_per_atom": 5.02, "band_gap_eV": 0.0, "states_at_fermi_level_per_eV_per_atom": 0.44, "unenhanced_sommerfeld_coefficient_mJ_per_K2_per_mol_of_atoms": 1.04, "density_g_per_cm3": 5.78, "volume_Å3_per_atom": 17.46, "magnetic_order": "none", "dimensions_of_bonding": 3, "is_polar": false, "nearest_neighbours_Å": {"Co–Si": 2.31, "Ru–Si": 2.31, "Sr–Si": 3.27}, "neighbours": {"Sr": "8 Si at 3.27 Å, 4 Co at 3.32 Å and 4 Ru at 3.32 Å [2 more Si at 3.71 Å]", "Co": "4 Si at 2.31 Å, 4 Ru at 2.88 Å and 4 Sr at 3.32 Å", "Ru": "4 Si at 2.31 Å, 4 Co at 2.88 Å and 4 Sr at 3.32 Å", "Si": "2 Co at 2.31 Å, 2 Ru at 2.31 Å, 1 Si at 3.07 Å and 4 Sr at 3.27 Å [1 more Sr at 3.71 Å]"}, "lowest_mixture_of_other_formulas": [{"formula": "SrCo2Si2", "space_group": "I4/mmm", "share_of_atoms": 0.5, "formation_energy_eV_per_atom": -0.455, "structure_is_from": "the Materials Project"}, {"formula": "SrRu2Si2", "space_group": "Fddd", "share_of_atoms": 0.5, "formation_energy_eV_per_atom": -0.759, "structure_is_from": "Alexandria"}], "energy_above_that_mixture_meV_per_atom": 19}, "notes_on_the_results": {"notes": ["The formation energy is relative to fcc Sr (ferromagnetic in r²SCAN, unlike the real metal; the moments lower that metal by about 8 meV per Sr atom), ferromagnetic fcc Co (lower in r²SCAN than its usual form), hcp Ru and diamond Si.", "The relaxed crystal is itself among the listed phases, one from Alexandria.", "No lower state came from starting with parallel or opposed spins."]}, "run_times": {"relaxation_and_ground_state": ["The learned potential PET-OMat, first guess at the structure, which DFT may not use (5 atoms): 6 s on 4 vCPUs (AMD EPYC).", "r²SCAN single point, 10 runs: from 6 s (5 atoms, 392 k-points, light settings) to 31 s (10 atoms, 200 k-points, spin-polarised, light settings) on 4 vCPUs (AMD EPYC), summing to 2.1 min.", "r²SCAN single point (10 atoms, 288 k-points, spin-polarised, light settings): 22 s on 16 vCPUs (AMD EPYC).", "r²SCAN relaxation (5 atoms, 512 k-points, 6 steps): 16 s on 4 vCPUs (AMD EPYC).", "r²SCAN single point with band energies (5 atoms, 512 k-points, bands at 210 k-points): 20 s on 4 vCPUs (AMD EPYC).", "Together these used 17 vCPU-minutes."]}}